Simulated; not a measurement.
{"formula": "TlPaSiO5", "space_group": "C2/c", "property": "refractive index and optical absorption", "method": {"name": "r²SCAN by independent particles, moved to HSE06's gap, without excitons, local fields, phonons or spin–orbit coupling", "program": "dft", "known_error": "In our tests on 54 crystals with direct gaps over 1.2 eV, it missed the refractive index measured below the gap by 3% on average, while Abbe numbers were about a quarter too high, and absorption near the edge was often only half the measured."}, "notes": ["If p, d or f levels of Tl and Pa form a band edge, spin–orbit coupling mixes them, which can brighten a weak or forbidden transition, though not one that parity forbids, and can shrink the spread between polarisations. r²SCAN misplaces the f levels of Pa, so the transitions from or to them are unreliable.", "The onsets share the error of HSE06's gap. In our three tests on gaps that end in an empty f level, HSE06 without spin–orbit coupling lay 0 to 1.1 eV above the measured optical gap.", "The remaining notes are on the crystal's structure and ground state.", "Few compounds of Pa have been made, so a missing competing phase is likelier than usual.", "Where empty 5f levels set the gap, that in r²SCAN can be far narrower than a hybrid functional's, and we haven't tested it against measurement.", "With spin–orbit coupling a gap in r²SCAN is usually too narrow, so it needn't be nearer the real one than the gap without."], "caution": "Some of these results are doubtful; see the notes after them.", "values": {"refractive_index_at_long_wavelengths": 1.95, "electronic_permittivity": 3.82, "refractive_index_at_589_nm": 2.0, "refractive_index_at_589_nm_by_polarisation": {"at 6° from a": 1.97, "along b": 2.0, "nearly perpendicular to the ab plane": 2.02}, "birefringence_at_long_wavelengths": 0.048, "birefringence_at_589_nm": 0.05, "abbe_number": 30, "onset_of_direct_absorption_at_1_per_μm_eV": 4.22, "onset_above_band_gap_eV": 0.21, "onset_of_direct_absorption_at_10_per_μm_eV": 5.24, "direct_absorption_at_589_nm_per_μm": 0, "efficiency_of_an_ideal_solar_cell_0.5_μm_thick_by_direct_absorption_percent": 0.0}, "structure": {"cell": {"a": 7.346, "b": 9.674, "c": 8.064, "beta": 116.4}, "sites": [["Tl", "4e", 0, 0.3359, 0.25], ["Pa", "4a", 0, 0, 0], ["Si", "4e", 0, 0.6896, 0.25], ["O", "4e", 0, 0.0637, 0.25], ["O", "8f", 0.0736, 0.2099, 0.6258], ["O", "8f", 0.1889, 0.4112, 0.8821]], "relaxed_in": "r²SCAN", "starting_structure": "a calculated one from the Alexandria database"}, "ground_state": {"method": "r²SCAN", "program": "dft", "energy_above_hull_meV_per_atom": 52, "magnetic_order": "none"}, "notes_on_the_results": {"notes": ["Every transition is moved up by 1.25 eV, which makes the least direct gap 4.01 eV, as in HSE06. That is also its band gap.", "The transition across r²SCAN's least direct gap, at Γ, is forbidden or nearly so: its Kane energy 2|p|²/m is under 0.01 eV. The first transition at that point whose mean Kane energy is 1 eV or more lies 1.68 eV higher.", "Some polarisation reaches 1 per μm at 4.19 eV, and at 4.60 eV all of them do, a spread of 0.41 eV. The first polarisation lies nearly perpendicular to the bc plane and the last at 21° from c, 76° apart.", "Up to 11 eV, the mean ε₂, smoothed by 0.1 eV, has peaks of 4.1 at 6.5 eV and 5.4 at 8.6 eV.", "Spin–orbit coupling, which is left out, narrows the least direct gap by 0.13 eV, and may move the onsets by as much."]}, "run_times": {"this_property": ["HSE06 single point with band energies (16 atoms, 45 k-points, bands at 7 k-points): 2.8 min on 16 vCPUs (Intel Xeon).", "r²SCAN single point with independent-particle optics (16 atoms, 63 k-points, 137 bands, k·p interpolation between the k-points): 78 s on 4 vCPUs (Intel Xeon).", "r²SCAN single point with independent-particle optics (16 atoms, 63 k-points, 1 k-point for the optics, 51 empty bands): 21 s on 4 vCPUs (Intel Xeon).", "Together these used 51 vCPU-minutes."]}}